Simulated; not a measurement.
{"material": "Si₀.₅₃₁₂₅Ge₀.₄₆₈₇₅/Ge on Si(001)", "family": "junctions of silicon, germanium and tin", "design": {"substrate": "Si", "face": "001", "first": "Si0.53125Ge0.46875", "second": "Ge"}, "junction": "Si₀.₅₃₁₂₅Ge₀.₄₆₈₇₅/Ge on Si(001)", "substrate": "Si", "face": "001", "method": "VASP. Each layer is strained to the substrate's lattice and relaxed in r²SCAN+rVV10. Its band edges are HSE06's, plus the shift that spin–orbit coupling gives the valence edge in r²SCAN. A superlattice of the two, relaxed in r²SCAN, lines them up. An alloy's conduction edge is the centre of its lowest unfolded valley. Its valence edge comes from the centre of its cell's three top levels, split again by the standard three-band formula, with its parents' calculated splitting under this strain and the cell's own strength of spin–orbit coupling.", "check_against_measurements": {"summary": "Against 19 measured junctions on (001), the barrier for holes missed by 0.10 eV on average, which passed narrowly. Most were measured by only one laboratory each, 17 have pure silicon as one side, and only three differ in tin, by up to 10%. The four barriers for electrons all join silicon to alloys with at most 35% germanium, so those in germanium-rich or tin alloys are unchecked, as are junctions of germanium with its tin alloys, the (110) face and the gaps.", "properties": {"barrier for holes": {"bar": "met", "least_change_taken_as_resolved": "0.2 eV"}, "barrier for electrons": {"bar": "missed, with only four measured junctions against the six needed, though those were 0.05 eV off on average", "least_change_taken_as_resolved": "0.2 eV"}}}, "limits": "The atoms are at rest and the interfaces abrupt. Each layer is taken as coherent and uniform, whether or not it could be grown so. This method's gaps are mostly too small, by up to about 0.3 eV in cubic III–V compounds, 0.5 in cubic II–VI ones and 0.9 in ZnO, so it can close a narrow gap that is really open. Against the centre of the top levels in cells of 256 atoms, in r²SCAN without spin–orbit coupling, an alloy's valence edge was mostly within 0.04 eV, but up to 0.12 too low in alloys of very unlike anions, whose highest, partly localised level lay up to 0.18 above it. The small cell also mixes the valleys, so the conduction edge can lie 0.3 eV above the cell's lowest level, and is then uncertain by about 0.1.", "definition": "A barrier is the step in energy that a carrier meets in passing from the first layer into the second, as the mean of the superlattice's two interfaces. For electrons it is the second layer's conduction edge less the first's, and for holes the first layer's valence edge less the second's.", "barriers_eV": {"HSE06": {"electrons": 0.229, "holes": -0.532}, "HSE06 with spin–orbit coupling": {"electrons": 0.229, "holes": -0.573}}, "alignment_as_calculated": "of type II, with electrons in the first layer and holes in the second, whose edges lie 0.23 eV apart", "first_layer": {"material": "Si0.53125Ge0.46875", "cell": "one special quasirandom structure of 32 atoms", "unstrained_a_by_Vegards_law_A": 5.534, "mean_strain_in_plane_percent": -1.84, "strain_along_growth_axis_percent": 1.13, "mean_tensile_stress_in_plane_GPa": -3.0, "mean_bond_lengths_A": {"Ge–Ge": 2.418, "Si–Ge": 2.378, "Si–Si": 2.341}, "band_gap_eV": {"HSE06": 0.856, "HSE06 with spin–orbit coupling": 0.799}, "HSE06_valleys_above_conduction_edge_eV": {"Δ": [0.0, 0.0, 0.25], "X": [0.15, 0.15, 0.34], "L": [0.63, 0.66, 0.66, 0.65], "Γ": [1.91]}, "splitting_of_top_two_valence_bands_from_its_parents_under_this_strain_eV": 0.087, "small_cells_own_highest_level_above_the_valence_edge_eV": 0.004, "structure_before_relaxing": {"cell_A": [[7.682, 0.0, 0.0], [0.0, 7.682, 0.0], [0.0, 0.0, 11.263]], "symbols": ["Ge", "Si", "Si", "Ge", "Ge", "Si", "Ge", "Si", "Ge", "Si", "Si", "Si", "Si", "Si", "Ge", "Ge", "Si", "Ge", "Si", "Si", "Si", "Ge", "Ge", "Ge", "Si", "Ge", "Si", "Ge", "Si", "Ge", "Ge", "Si"], "positions_A": [[0.0, 0.0, 0.704], [1.92, 0.0, 2.112], [1.92, 1.92, 3.52], [0.0, 1.92, 4.928], [0.0, 0.0, 6.336], [1.92, 0.0, 7.743], [1.92, 1.92, 9.151], [0.0, 1.92, 10.559], [0.0, 3.841, 0.704], [1.92, 3.841, 2.112], [1.92, 5.762, 3.52], [0.0, 5.762, 4.928], [0.0, 3.841, 6.336], [1.92, 3.841, 7.743], [1.92, 5.762, 9.151], [0.0, 5.762, 10.559], [3.841, 0.0, 0.704], [5.762, 0.0, 2.112], [5.762, 1.92, 3.52], [3.841, 1.92, 4.928], [3.841, 0.0, 6.336], [5.762, 0.0, 7.743], [5.762, 1.92, 9.151], [3.841, 1.92, 10.559], [3.841, 3.841, 0.704], [5.762, 3.841, 2.112], [5.762, 5.762, 3.52], [3.841, 5.762, 4.928], [3.841, 3.841, 6.336], [5.762, 3.841, 7.743], [5.762, 5.762, 9.151], [3.841, 5.762, 10.559]]}, "structure_after_relaxing": {"cell_A": [[7.682, 0.0, 0.0], [0.0, 7.682, 0.0], [0.0, 0.0, 11.193]], "symbols": ["Ge", "Si", "Si", "Ge", "Ge", "Si", "Ge", "Si", "Ge", "Si", "Si", "Si", "Si", "Si", "Ge", "Ge", "Si", "Ge", "Si", "Si", "Si", "Ge", "Ge", "Ge", "Si", "Ge", "Si", "Ge", "Si", "Ge", "Ge", "Si"], "positions_A": [[0.03, 0.03, 0.72], [1.945, -0.001, 2.129], [1.959, 1.923, 3.477], [0.014, 1.946, 4.864], [0.03, -0.029, 6.275], [1.949, 0.001, 7.67], [1.904, 1.925, 9.06], [0.017, 1.921, 10.491], [0.03, 3.811, 0.72], [1.949, 3.841, 2.124], [1.906, 5.757, 3.478], [0.016, 5.737, 4.865], [0.03, 3.868, 6.274], [1.926, 3.841, 7.649], [1.963, 5.758, 9.059], [0.015, 5.761, 10.49], [3.811, -0.028, 0.722], [5.735, -0.001, 2.13], [5.723, 1.924, 3.528], [3.826, 1.921, 4.897], [3.812, 0.028, 6.275], [5.731, 0.001, 7.671], [5.779, 1.926, 9.118], [3.824, 1.924, 10.543], [3.811, 3.869, 0.721], [5.731, 3.841, 2.124], [5.779, 5.757, 3.529], [3.828, 5.761, 4.898], [3.813, 3.814, 6.275], [5.758, 3.841, 7.647], [5.717, 5.757, 9.118], [3.822, 5.758, 10.54]]}}, "second_layer": {"material": "Ge", "cell": "four atoms", "unstrained_a_by_Vegards_law_A": 5.65, "mean_strain_in_plane_percent": -3.86, "strain_along_growth_axis_percent": 2.84, "mean_tensile_stress_in_plane_GPa": -6.5, "mean_bond_lengths_A": {"Ge–Ge": 2.408}, "band_gap_eV": {"HSE06": 0.553, "HSE06 with spin–orbit coupling": 0.455}, "HSE06_valleys_above_conduction_edge_eV": {"Δ": [-0.0, -0.0, 0.68], "L": [0.13, 0.13, 0.13, 0.13], "X": [0.23, 0.23, 0.83], "Γ": [0.62]}, "r2SCAN_splitting_of_top_two_valence_bands_eV": 0.162, "structure_before_relaxing": {"cell_A": [[3.841, 0.0, 0.0], [0.0, 3.841, 0.0], [0.0, 0.0, 5.863]], "symbols": ["Ge", "Ge", "Ge", "Ge"], "positions_A": [[0.0, 0.0, 0.733], [1.92, 0.0, 2.199], [1.92, 1.92, 3.664], [0.0, 1.92, 5.13]]}, "structure_after_relaxing": {"cell_A": [[3.841, 0.0, 0.0], [0.0, 3.841, 0.0], [0.0, 0.0, 5.81]], "symbols": ["Ge", "Ge", "Ge", "Ge"], "positions_A": [[0.0, -0.0, 0.726], [1.92, 0.0, 2.179], [1.92, 1.92, 3.632], [-0.0, 1.92, 5.084]]}}, "superlattice_before_relaxing": {"cell_A": [[7.682, 0.0, 0.0], [0.0, 7.682, 0.0], [0.0, 0.0, 34.221]], "symbols": ["Ge", "Si", "Si", "Ge", "Ge", "Si", "Ge", "Si", "Ge", "Si", "Si", "Si", "Si", "Si", "Ge", "Ge", "Si", "Ge", "Si", "Si", "Si", "Ge", "Ge", "Ge", "Si", "Ge", "Si", "Ge", "Si", "Ge", "Ge", "Si", "Ge", "Si", "Si", "Ge", "Ge", "Si", "Si", "Si", "Si", "Ge", "Si", "Si", "Si", "Ge", "Si", "Ge", "Ge", "Ge", "Ge", "Ge", "Ge", "Ge", "Ge", "Ge", "Ge", "Ge", "Ge", "Ge", "Ge", "Ge", "Ge", "Ge", "Ge", "Ge", "Ge", "Ge", "Ge", "Ge", "Ge", "Ge", "Ge", "Ge", "Ge", "Ge", "Ge", "Ge", "Ge", "Ge", "Ge", "Ge", "Ge", "Ge", "Ge", "Ge", "Ge", "Ge", "Ge", "Ge", "Ge", "Ge", "Ge", "Ge", "Ge", "Ge"], "positions_A": [[0.03, 0.03, 0.72], [1.945, 7.681, 2.129], [1.959, 1.923, 3.477], [0.014, 1.946, 4.864], [0.03, 7.653, 6.275], [1.949, 0.001, 7.67], [1.904, 1.925, 9.06], [0.017, 1.921, 10.491], [0.03, 3.811, 0.72], [1.949, 3.841, 2.124], [1.906, 5.757, 3.478], [0.016, 5.737, 4.865], [0.03, 3.868, 6.274], [1.926, 3.841, 7.649], [1.963, 5.758, 9.059], [0.015, 5.761, 10.49], [3.811, 7.654, 0.722], [5.735, 7.681, 2.13], [5.723, 1.924, 3.528], [3.826, 1.921, 4.897], [3.812, 0.028, 6.275], [5.731, 0.001, 7.671], [5.779, 1.926, 9.118], [3.824, 1.924, 10.543], [3.811, 3.869, 0.721], [5.731, 3.841, 2.124], [5.779, 5.757, 3.529], [3.828, 5.761, 4.898], [3.813, 3.814, 6.275], [5.758, 3.841, 7.647], [5.717, 5.757, 9.118], [3.822, 5.758, 10.54], [0.03, 0.03, 11.913], [1.945, 7.681, 13.322], [1.959, 1.923, 14.67], [0.014, 1.946, 16.057], [0.03, 3.811, 11.913], [1.949, 3.841, 13.317], [1.906, 5.757, 14.67], [0.016, 5.737, 16.058], [3.811, 7.654, 11.915], [5.735, 7.681, 13.323], [5.723, 1.924, 14.721], [3.826, 1.921, 16.09], [3.811, 3.869, 11.914], [5.731, 3.841, 13.317], [5.779, 5.757, 14.722], [3.828, 5.761, 16.091], [0.0, 0.0, 17.516], [1.92, 0.0, 18.968], [1.92, 1.92, 20.421], [0.0, 1.92, 21.873], [0.0, 0.0, 23.326], [1.92, 0.0, 24.779], [1.92, 1.92, 26.231], [0.0, 1.92, 27.684], [0.0, 0.0, 29.136], [1.92, 0.0, 30.589], [1.92, 1.92, 32.042], [0.0, 1.92, 33.494], [0.0, 3.841, 17.516], [1.92, 3.841, 18.968], [1.92, 5.762, 20.421], [0.0, 5.762, 21.873], [0.0, 3.841, 23.326], [1.92, 3.841, 24.779], [1.92, 5.762, 26.231], [0.0, 5.762, 27.684], [0.0, 3.841, 29.136], [1.92, 3.841, 30.589], [1.92, 5.762, 32.042], [0.0, 5.762, 33.494], [3.841, 0.0, 17.516], [5.762, 0.0, 18.968], [5.762, 1.92, 20.421], [3.841, 1.92, 21.873], [3.841, 0.0, 23.326], [5.762, 0.0, 24.779], [5.762, 1.92, 26.231], [3.841, 1.92, 27.684], [3.841, 0.0, 29.136], [5.762, 0.0, 30.589], [5.762, 1.92, 32.042], [3.841, 1.92, 33.494], [3.841, 3.841, 17.516], [5.762, 3.841, 18.968], [5.762, 5.762, 20.421], [3.841, 5.762, 21.873], [3.841, 3.841, 23.326], [5.762, 3.841, 24.779], [5.762, 5.762, 26.231], [3.841, 5.762, 27.684], [3.841, 3.841, 29.136], [5.762, 3.841, 30.589], [5.762, 5.762, 32.042], [3.841, 5.762, 33.494]]}, "superlattice_after_relaxing": {"cell_A": [[7.682, 0.0, 0.0], [0.0, 7.682, 0.0], [0.0, 0.0, 34.221]], "symbols": ["Ge", "Si", "Si", "Ge", "Ge", "Si", "Ge", "Si", "Ge", "Si", "Si", "Si", "Si", "Si", "Ge", "Ge", "Si", "Ge", "Si", "Si", "Si", "Ge", "Ge", "Ge", "Si", "Ge", "Si", "Ge", "Si", "Ge", "Ge", "Si", "Ge", "Si", "Si", "Ge", "Ge", "Si", "Si", "Si", "Si", "Ge", "Si", "Si", "Si", "Ge", "Si", "Ge", "Ge", "Ge", "Ge", "Ge", "Ge", "Ge", "Ge", "Ge", "Ge", "Ge", "Ge", "Ge", "Ge", "Ge", "Ge", "Ge", "Ge", "Ge", "Ge", "Ge", "Ge", "Ge", "Ge", "Ge", "Ge", "Ge", "Ge", "Ge", "Ge", "Ge", "Ge", "Ge", "Ge", "Ge", "Ge", "Ge", "Ge", "Ge", "Ge", "Ge", "Ge", "Ge", "Ge", "Ge", "Ge", "Ge", "Ge", "Ge"], "positions_A": [[0.023, 0.006, 0.726], [1.949, 7.68, 2.12], [1.958, 1.924, 3.469], [0.015, 1.946, 4.861], [0.031, 7.651, 6.269], [1.949, 0.001, 7.666], [1.904, 1.925, 9.056], [0.019, 1.922, 10.491], [0.023, 3.835, 0.725], [1.954, 3.841, 2.112], [1.91, 5.756, 3.47], [0.017, 5.735, 4.858], [0.031, 3.869, 6.268], [1.926, 3.841, 7.644], [1.964, 5.757, 9.055], [0.017, 5.761, 10.488], [3.819, 7.675, 0.722], [5.732, 7.68, 2.136], [5.725, 1.924, 3.529], [3.824, 1.922, 4.891], [3.81, 0.029, 6.27], [5.73, 0.001, 7.667], [5.779, 1.926, 9.117], [3.823, 1.925, 10.543], [3.818, 3.847, 0.711], [5.725, 3.841, 2.126], [5.775, 5.756, 3.529], [3.826, 5.761, 4.896], [3.812, 3.813, 6.27], [5.758, 3.841, 7.643], [5.716, 5.756, 9.116], [3.82, 5.756, 10.542], [0.033, 0.03, 11.912], [1.947, 7.681, 13.325], [1.962, 1.919, 14.679], [0.009, 1.921, 16.052], [0.033, 3.811, 11.915], [1.947, 3.841, 13.328], [1.899, 5.762, 14.68], [0.01, 5.762, 16.067], [3.81, 7.654, 11.915], [5.736, 7.681, 13.318], [5.723, 1.92, 14.716], [3.835, 1.92, 16.086], [3.81, 3.869, 11.921], [5.734, 3.841, 13.319], [5.787, 5.761, 14.716], [3.836, 5.762, 16.073], [0.006, -0.021, 17.493], [1.917, 0.001, 18.961], [1.916, 1.92, 20.415], [-0.0, 1.921, 21.871], [-0.001, -0.001, 23.324], [1.92, 0.0, 24.778], [1.919, 1.921, 26.235], [-0.002, 1.921, 27.692], [-0.002, -0.0, 29.149], [1.924, -0.0, 30.597], [1.933, 1.919, 32.05], [0.005, 1.92, 33.487], [0.006, 3.865, 17.495], [1.919, 3.841, 18.962], [1.922, 5.763, 20.414], [-0.0, 5.762, 21.867], [-0.001, 3.842, 23.324], [1.92, 3.841, 24.779], [1.919, 5.762, 26.235], [-0.002, 5.761, 27.692], [-0.002, 3.841, 29.15], [1.925, 3.841, 30.598], [1.925, 5.762, 32.051], [0.005, 5.762, 33.501], [3.836, 0.024, 17.507], [5.766, 0.001, 18.951], [5.766, 1.92, 20.41], [3.842, 1.921, 21.865], [3.842, 0.001, 23.323], [5.762, 0.0, 24.779], [5.762, 1.921, 26.233], [3.842, 1.921, 27.687], [3.841, 0.0, 29.141], [5.756, -0.0, 30.605], [5.746, 1.919, 32.064], [3.833, 1.918, 33.541], [3.836, 3.817, 17.506], [5.764, 3.841, 18.952], [5.761, 5.763, 20.409], [3.842, 5.761, 21.868], [3.842, 3.84, 23.323], [5.762, 3.841, 24.779], [5.762, 5.761, 26.233], [3.842, 5.761, 27.687], [3.841, 3.841, 29.142], [5.755, 3.841, 30.606], [5.754, 5.762, 32.065], [3.833, 5.764, 33.53]]}, "run_times": ["r²SCAN+rVV10 relaxation of a strained layer in VASP, 2 runs (4 to 32 atoms): 154 to 1,197 s each on 16 vCPUs (AMD EPYC, Intel Xeon).", "r²SCAN and HSE06 levels of a strained layer in VASP, 2 runs (4 to 32 atoms): 197 to 1,871 s each on 16 vCPUs (AMD EPYC).", "r²SCAN levels of a strained layer, without and with spin–orbit coupling, in VASP, 2 runs (4 to 32 atoms): 65 to 416 s each on 16 vCPUs (AMD EPYC, Intel Xeon).", "r²SCAN relaxation of the superlattice in VASP (96 atoms): 1,101 s on 60 vCPUs (AMD EPYC)."]}